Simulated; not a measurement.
{"formula": "CaSn2O4", "space_group": "Imma", "property": "Seebeck coefficient against doping and temperature", "of": {"carriers": "holes"}, "method": {"name": "Boltzmann equation at a constant relaxation time, on r²SCAN's bands with spin–orbit coupling", "program": "The DFT code and BoltzTraP2 26.3.1", "known_error": "In our only tests with gaps over 1 eV in r²SCAN, on three oxides and TiCoSb, whose gaps reach 2.2 eV, it fell short of all 14 measured coefficients, typically by a third."}, "notes": ["BoltzTraP2 interpolated the bands from 275 k-points that symmetry leaves distinct, and misses further points near the edges by about 1 meV.", "Each mass is that of one parabolic band with as many holes and the same conductivity or Seebeck coefficient.", "The values without an axis are for grains of all orientations side by side.", "While one sign of carrier conducts, the coefficient depends on how the relaxation time changes with energy, and not on its length. The second set of values has scattering in proportion to the density of states, which in doped crystals missed measurements by more, nearly always falling short, and sometimes had the wrong sign.", "The highest power factor is sought among the dopings of 10¹⁷ to 10²¹ per cm³ that give the coefficient the carriers' own sign, and leave the Fermi level within 0.5 eV of the gap.", "Doping only moves the Fermi level in the static crystal's bands, which is crude at 10²¹ per cm³. Phonon drag and polarons are left out, and whether the crystal can be so doped or so heated isn't calculated.", "The remaining notes are on the crystal's structure and ground state.", "The gap in r²SCAN is typically 20 to 30% too narrow, by our tests."], "caution": "Some of these results are doubtful; see the notes after them.", "values": {"net_doping_per_cm3": [1e+18, 1e+19, 1e+20, 1e+21], "seebeck_coefficient_microvolt_per_K": {"300 K": [545, 349, 168, 56], "600 K": [648, 450, 258, 100], "900 K": [703, 505, 310, 132]}, "seebeck_coefficient_with_scattering_by_density_of_states_microvolt_per_K": {"300 K": [484, 288, 113, 36], "600 K": [581, 384, 195, 70], "900 K": [644, 446, 254, 101]}, "seebeck_coefficient_by_axis_microvolt_per_K": {"a": {"300 K": [549, 353, 172, 63], "600 K": [657, 459, 268, 110], "900 K": [715, 517, 321, 142]}, "b": {"300 K": [550, 353, 172, 60], "600 K": [654, 457, 265, 102], "900 K": [708, 510, 314, 133]}, "c": {"300 K": [530, 333, 148, 19], "600 K": [610, 412, 218, 60], "900 K": [660, 462, 267, 99]}}, "conductivity_over_relaxation_time_1e18_per_ohm_m_s": {"300 K": [0.032, 0.32, 3.1, 24], "600 K": [0.028, 0.28, 2.7, 23], "900 K": [0.025, 0.25, 2.5, 22]}, "conductivity_over_relaxation_time_by_axis_1e18_per_ohm_m_s": {"a": {"300 K": [0.02, 0.2, 2.0, 17], "600 K": [0.019, 0.19, 1.9, 17], "900 K": [0.018, 0.18, 1.8, 17]}, "b": {"300 K": [0.056, 0.56, 5.4, 47], "600 K": [0.051, 0.51, 5.1, 46], "900 K": [0.048, 0.48, 4.7, 44]}, "c": {"300 K": [0.02, 0.2, 1.8, 7.8], "600 K": [0.014, 0.14, 1.3, 7.2], "900 K": [0.011, 0.11, 1.0, 6.6]}}, "undoped_seebeck_coefficient_microvolt_per_K": {"900 K": -235}, "undoped_seebeck_coefficient_with_scattering_by_density_of_states_microvolt_per_K": {"900 K": -602}, "undoped_seebeck_coefficient_by_axis_microvolt_per_K": {"a": {"900 K": -522}, "b": {"900 K": 113}, "c": {"900 K": -550}}, "undoped_conductivity_over_relaxation_time_1e18_per_ohm_m_s": {"900 K": 8.7e-05}, "undoped_conductivity_over_relaxation_time_by_axis_1e18_per_ohm_m_s": {"a": {"900 K": 8.8e-05}, "b": {"900 K": 0.00012}, "c": {"900 K": 5.4e-05}}, "undoped_carriers_of_each_sign_per_cm3": {"900 K": 1400000000000000.0}, "fermi_level_below_the_valence_band_top_eV": {"300 K": [-0.1, -0.04, 0.04, 0.19], "600 K": [-0.26, -0.14, -0.01, 0.18], "900 K": [-0.44, -0.26, -0.08, 0.16]}, "conductivity_mass_in_electron_masses": {"300 K": [0.88, 0.88, 0.92, 1.2], "600 K": [1.0, 1.0, 1.0, 1.2], "900 K": [1.1, 1.1, 1.1, 1.3]}, "seebeck_mass_in_electron_masses": {"300 K": [1.5, 1.5, 1.6, 1.9], "600 K": [1.6, 1.7, 1.7, 1.8], "900 K": [1.7, 1.7, 1.7, 1.7]}, "highest_power_factor_over_relaxation_time_1e10_W_per_m_K2_s": {"300 K": 9.1, "600 K": 25, "900 K": 40}, "doping_at_that_power_factor_per_cm3": {"300 K": 2e+20, "600 K": 5e+20, "900 K": 7e+20}, "seebeck_coefficient_at_that_power_factor_microvolt_per_K": {"300 K": 120, "600 K": 139, "900 K": 156}, "gap_of_these_bands_eV": 1.83}, "structure": {"cell": {"a": 6.241, "b": 7.549, "c": 9.138}, "sites": [["Ca", "4a", 0, 0, 0], ["Sn", "4c", 0.25, 0.25, 0.25], ["Sn", "4e", 0, 0.25, 0.6297], ["O", "8h", 0, 0.0687, 0.2475], ["O", "8i", 0.2452, 0.25, 0.0195]], "relaxed_in": "r²SCAN", "starting_structure": "a calculated one from the Alexandria database"}, "ground_state": {"method": "r²SCAN", "program": "dft", "energy_above_hull_meV_per_atom": 119, "magnetic_order": "none"}, "notes_on_the_results": {"notes": ["The bands have a gap of 1.83 eV, against a gap of 1.84 eV without spin–orbit coupling.", "Within 0.3 eV of their top, the valence bands have maxima at a point near k = (0, 0.6, 0.01) (2 valleys). Here k is in the reciprocal axes of the conventional cell. Valleys with a barrier of under 15 meV between them count as one.", "The undoped values hang on the gap, and the coefficient above all on the assumption that electrons and holes have the same relaxation time. At 900 K they hold only for a perfect crystal, since a real one's defects can outnumber so few carriers. At 900 K the coefficient can be tens of μV/K off, since the sums count no state over 18 kT from the Fermi level. At 300 and 600 K the gap is too wide for the sums to give them.", "The remaining notes are on the crystal's structure and ground state.", "Learned potentials relaxed some other structures of this formula and put them higher, and DFT didn't calculate them, so one may still be lower."]}, "run_times": {"this_property": ["r²SCAN+SOC single point with band energies, 3 runs (14 atoms, 45 k-points): from 15 s (bands at 38 k-points) to 58 s (bands at 162 k-points) on 16 vCPUs (AMD EPYC), summing to 1.8 min.", "BoltzTraP2, band interpolation and Boltzmann transport (14 atoms, 4 bands, 275 irreducible k-points): 5 s on 4 vCPUs (AMD EPYC).", "BoltzTraP2, band interpolation and search for valleys (14 atoms, 4 bands, 275 irreducible k-points): 3 s on 4 vCPUs (AMD EPYC).", "Together these used 29 vCPU-minutes."]}}